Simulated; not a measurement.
{"formula": "La2Pd3PtAl2", "space_group": "P3m1", "property": "Bader charges", "method": {"name": "r²SCAN, with Bader's analysis of the density", "program": "our DFT code", "known_error": "In our tests on over 100 crystals, our DFT code's and VASP's mean charges of an element differed by 0.01 e in the median, and by about 0.3 e at most, in perchlorates, where our DFT code's match a calculation with all the electrons."}, "notes": ["Sites are numbered by element in the order of the structure's list, and are given only where an element's atoms differ by 0.05 e or more.", "A Bader charge is not an oxidation state: in a salt it's usually smaller, and in an alloy it also counts how the atoms share the space.", "Our own script averages the atoms' charges, and gives any maximum of the density on a bond between two like atoms of a non-metal or metalloid to those atoms.", "Electrons between the atoms, as in an electride, count as an atom's unless the density has a maximum there.", "The values leave out spin–orbit coupling."], "structure": {"cell": {"a": 4.395, "c": 9.952}, "sites": [["La", "1a", 0, 0, 0], ["La", "1b", "1/3", "2/3", 0.4942], ["Pd", "1a", 0, 0, 0.3172], ["Pd", "1a", 0, 0, 0.6808], ["Pd", "1b", "1/3", "2/3", 0.8048], ["Pt", "1b", "1/3", "2/3", 0.1828], ["Al", "1c", "2/3", "1/3", 0.2404], ["Al", "1c", "2/3", "1/3", 0.7454]], "relaxed_in": "r²SCAN", "starting_structure": "a calculated one from the Open Quantum Materials Database"}, "values": {"mean_charges_e": {"La": 1.57, "Pd": -1.37, "Pt": -2.06, "Al": 1.51}, "charges_of_unlike_sites_e": {"Pd1": -1.24, "Pd2": -1.42, "Pd3": -1.44, "Al1": 1.62, "Al2": 1.4}, "mean_basin_volumes_Å3": {"La": 22.0, "Pd": 24.4, "Pt": 28.5, "Al": 10.4}}, "ground_state": {"method": "r²SCAN", "program": "our DFT code", "energy_above_hull_meV_per_atom": 17, "magnetic_order": "none"}, "run_times": {"this_property": ["Our DFT code, r²SCAN single point with Bader charges (8 atoms, 605 k-points): 34 s on 4 vCPUs (AMD EPYC)."]}}